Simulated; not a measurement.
{"formula": "Tl2ZrSe3", "space_group": "P2_1/m", "property": "band gap under pressure", "method": {"name": "r²SCAN+rVV10, from cells of slightly less and more volume with the shape and atoms relaxed, at 0 K", "program": "dft", "known_error": "In our tests of r²SCAN on nine mostly stiff crystals without moments, the gap's dE/d ln V was on average 1.0 eV from the measured one and its dE/dP 7 meV per GPa, though a soft crystal's error per GPa can be many times that."}, "notes": ["The slopes leave out spin–orbit coupling, which can change them.", "The remaining notes are on the crystal's structure and ground state.", "Without spin–orbit coupling, a narrow gap in r²SCAN+rVV10 of a compound of Sb, Te, Hg or Tl can be too wide as well as too narrow."], "values": {"gap_slope_with_pressure_meV_per_GPa": -127, "gap_slope_with_log_volume_eV": 4.43, "least_direct_gap_slope_with_log_volume_eV": 4.4, "hydrostatic_bulk_modulus_GPa": 34.9}, "structure": {"cell": {"a": 8.101, "b": 3.915, "c": 10.643, "beta": 96.83}, "sites": [["Tl", "2e", 0.0659, 0.25, 0.1581], ["Tl", "2e", 0.7487, 0.25, 0.5036], ["Zr", "2e", 0.4085, 0.25, 0.8335], ["Se", "2e", 0.1279, 0.25, 0.6887], ["Se", "2e", 0.4504, 0.25, 0.2912], ["Se", "2e", 0.6946, 0.25, 0.0134]], "relaxed_in": "r²SCAN+rVV10", "starting_structure": "a calculated one from the Materials Cloud three-dimensional crystals database, as copied in the data set Massive Atomic Diversity"}, "ground_state": {"method": "r²SCAN+rVV10", "program": "dft", "energy_above_hull_meV_per_atom": 0, "band_gap_eV": 0.56, "band_gap_with_spin_orbit_eV": 0.53, "magnetic_order": "none"}, "notes_on_the_results": {"notes": ["With 2% less and more volume (steps of 0.02 in ln V), and the shape and atoms relaxed, the pressure changes by +0.75 and −0.65 GPa, which is a bulk modulus of 34.9 GPa. Each 1% of volume changes a by 0.27%, b by 0.27% and c by 0.45%, and the angles too.", "The r²SCAN+rVV10 gap changes by −91 meV when squeezed and by +86 meV when stretched, so dE/d ln V is 4.43 eV and dE/dP is −126.8 meV per GPa.", "The least direct gap changes by −91 meV when squeezed and by +85 meV when stretched, so its dE/d ln V is 4.40 eV and its dE/dP is −125.9 meV per GPa."]}, "run_times": {"this_property": ["r²SCAN+rVV10 relaxation in a fixed cell, 9 runs (12 atoms, 120 k-points): from 13 s (4 steps) to 36 s (6 steps) on 16 vCPUs, summing to 3.9 min.", "r²SCAN+rVV10 single point with band energies, 3 runs (12 atoms, 72 k-points, bands at 48 k-points): 8 to 12 s each on 16 vCPUs (AMD EPYC), summing to 29 s.", "Together these used 69 vCPU-minutes."]}}